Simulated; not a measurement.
{"formula": "BaSrO2", "space_group": "R-3m", "property": "point defect", "of": {"defect": "Li on Sr's site"}, "method": {"name": "HSE06 supercell at one k-point, with the atoms held where r²SCAN left them after a search in PBEsol, and corrected for its size", "program": "VASP 6.6.1, with our DFT code for the band gap and the permittivities, and pydefect 0.10.1 for the correction", "known_error": "Only two deep acceptors' levels were checked, which were 0.06 and 0.13 eV deeper than measured; it binds localised holes less deeply than our study in r²SCAN, by up to 2 eV in the widest gaps."}, "notes": ["Charges from +3 to −1 were calculated, in a supercell of 48 atoms whose images lie 10.0 Å apart. There, at one mean-value k-point, away from Γ, VASP relaxed 18 defect structures with PBEsol, and then, with r²SCAN, the best at each charge that the defect held. A relaxation stops, often at its first step in the second functional, once it is predicted to gain under 4 meV more in the first or 8 meV in the second, and that gain is counted. One that runs out of steps may have up to 50 meV left. The size correction (after Kumagai and Oba) uses a static permittivity of 28 to 29 by axis.", "This Li has no valence electron left to give once the defect's charge is −1, so at +1 the further holes are on the host's atoms. Only the nearest neighbours are listed, so longer bonds may be left out.", "The remaining notes are on the crystal's structure and ground state.", "The gap in r²SCAN is typically 20 to 30% too narrow, by our tests."], "caution": "Some of these results are doubtful; see the notes after them.", "values": {"host_band_gap_eV": 4.0, "stable_charges": [1, -1], "transition_levels": [{"charges": "+1/-1", "above_valence_band_eV": 0.77, "below_conduction_band_eV": 3.23}]}, "structure": {"cell": {"a": 3.775, "c": 18.621}, "sites": [["Ba", "3a", 0, 0, 0], ["Sr", "3b", 0, 0, 0.5], ["O", "6c", 0, 0, 0.2448]], "relaxed_in": "r²SCAN", "starting_structure": "a calculated one from the Materials Project"}, "ground_state": {"method": "r²SCAN", "program": "our DFT code", "energy_above_hull_meV_per_atom": 23, "magnetic_order": "none"}, "notes_on_the_results": {"notes": ["VASP then ran HSE06 on three of the defect's structures and on the perfect cell, with the atoms held. Those are the states that were stable in r²SCAN or might become so, and the hybrid hasn't tested any other charge. The valence-band top is the perfect cell's highest level, moved by r²SCAN's step from its k-point to the true top, and the gap of 4.0 eV is HSE06's by our DFT code.", "As the Fermi level rises through the gap, the defect's charge goes from +1 to −1. (+1/−1) lies 0.77 eV above the valence-band top and 3.23 eV below the conduction-band bottom. It takes more than one electron at once (negative U), and there the charge 0 lies 0.18 eV higher.", "Counting from the valence-band top, the study from r²SCAN's energies, in the same gap, has (+1/0) unsettled at 0.57 eV; (0/−1) at 0.81 eV. That study's energy at a charge of 0 isn't plain r²SCAN's, whose self-interaction tends to spread a carrier. The trapped hole's energy is taken from its orbital, as calculated in the same structure without that carrier.", "At a charge of −1, it has 3 O at 2.08 to 2.21 Å, where Sr had 6 O at 2.62 Å (of which 3 O are now 3.41 to 3.52 Å away), and lies 0.9 Å off the site. At a charge of +1, it has 3 O at 1.98 to 2.08 Å, where Sr had 6 O at 2.62 Å (of which 3 O are now 2.94 to 3.61 Å away), and lies 0.9 Å off the site, and one O atom has moved 2.7 Å off its site, and two O have formed a bond of 1.49 Å.", "At a charge of +1, HSE06 leaves a force of 0.8 eV/Å, net of any in the perfect cell, on an atom, so that state might gain up to some tenths of an eV by relaxing. With self-interaction taken out, the study in r²SCAN traps a hole 0.81 eV from the valence-band top, at a charge of 0. Methods can differ by half an eV or more on such a carrier, even on one structure.", "HSE06 often makes so wide a gap too narrow, by a few tenths of an eV or, in the widest, by over 2 eV, so levels may lie further from one edge or both than is given, and one just inside the true gap may be missed.", "The remaining notes are on the crystal's structure and ground state.", "Learned potentials relaxed some other structures of this formula and put them higher, and DFT didn't calculate them, so one may still be lower."]}, "run_times": {"this_property": ["Our DFT code, r²SCAN single point (4 atoms, 108 k-points): 3 s on 4 vCPUs (Intel Xeon 6975P-C).", "Our DFT code, HSE06 single point (4 atoms, 64 k-points): 4 s on 16 vCPUs (AMD EPYC).", "Our DFT code, r²SCAN single point with band energies (4 atoms, 256 k-points, bands at 4 k-points): 4 s on 4 vCPUs (AMD EPYC 9R45).", "Our DFT code, r²SCAN DFPT Γ-point phonons, permittivity and Born charges with their ground state (4 atoms, 108 k-points, further k-points of its own for the field's response): 30 s on 4 vCPUs (Intel Xeon Platinum 8259CL).", "pydefect, finite-size charge corrections, 28 runs: 1 to 4 s each on 4 vCPUs, summing to 69 s.", "Its runs, timed or not, include those on the perfect crystal, and the semilocal search for the defect's structures."]}}